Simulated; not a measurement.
{"formula": "Ti3O3N2", "space_group": "Cmcm", "property": "point defect", "of": {"defect": "C on N's site"}, "method": {"name": "r²SCAN supercell at one k-point, searched from several starting structures in PBEsol, relaxed in VASP, given its energies by single points in our DFT code, corrected for its size, and set against HSE06's band edges", "program": "VASP 6.6.1 for the supercells' structures, with our DFT code for their energies, our DFT code for the band edges and the permittivity, and pydefect 0.10.1 for the correction", "known_error": "Twenty-four acceptors' levels were 0.26 eV from measured ones on average, and mostly too deep; formation energies were 0.5 eV off for Schottky and Frenkel pairs, nearly all in halides, and a like calculation of neutral oxygen vacancies was 0.8 eV off. All those tests but the oxygen vacancies' had VASP's energies for the supercells, and not our DFT code's. The cells weren't relaxed again in our DFT code, which would usually change the energies only slightly."}, "notes": ["Charges from +3 to −1 were calculated, in a supercell of 80 atoms whose images lie 9.7 Å apart. There, at one mean-value k-point, away from Γ, VASP relaxed 15 defect structures with PBEsol, and then, with r²SCAN, the best at each charge that the defect held. A relaxation stops, often at its first step in the second functional, once it is predicted to gain under 4 meV more in the first or 8 meV in the second, and that gain is counted. One that runs out of steps may have up to 50 meV left. The size correction (after Kumagai and Oba) uses a static permittivity of 22 to 58 by axis.", "No charge more positive than +3 was calculated, though it may reach one, so a level may be missing, and the formation energy too high. Only the nearest neighbours are listed, so longer bonds may be left out. In such a compound of Ti, HSE06's gap may be too wide as well as too narrow, and the levels' depths err with it. The edges' error also passes into the formation energies of charged states, and of those with a shallow or localised carrier.", "The remaining notes are on the crystal's structure and ground state.", "The gap in r²SCAN is typically 20 to 30% too narrow, by our tests."], "caution": "Some of these results are doubtful; see the notes after them.", "structure": {"cell": {"a": 3.814, "b": 9.749, "c": 9.833}, "sites": [["Ti", "4c", 0, 0.1992, 0.25], ["Ti", "8f", 0, 0.1433, 0.5528], ["O", "4c", 0, 0.7511, 0.25], ["O", "8f", 0, 0.0449, 0.118], ["N", "8f", 0, 0.3071, 0.0772]], "relaxed_in": "r²SCAN", "starting_structure": "a calculated one from the Materials Project"}, "values": {"host_band_gap_eV": 2.73, "stable_charges": [3, -1], "further_charges_may_be_stable": true, "transition_levels": [{"charges": "+3/-1", "above_valence_band_eV": 1.5, "below_conduction_band_eV": 1.23}], "formation_energy_with_fermi_level_at_valence_band_top_eV": {"+3": null, "+2": null, "+1": 2.79, "0": 4.4, "-1": 5.17}, "formation_energy_with_fermi_level_in_mid_gap_eV": null, "growth_for_these_energies": {"chemical_potentials_from_elements_at_0_K_eV": {"C": 0.0, "N": 0.0}, "in_equilibrium_with": ["the phases into which the crystal would decompose, in its place", "elemental C", "solid Ti₈N₉ from our own calculations", "solid TiO₂ from the Materials Project"]}}, "ground_state": {"method": "r²SCAN", "program": "our DFT code", "energy_above_hull_meV_per_atom": 14, "magnetic_order": "none"}, "notes_on_the_results": {"notes": ["Aligned by the mean electrostatic potential, HSE06's valence-band top lies 0.39 eV below r²SCAN's, and its conduction-band bottom 0.50 eV above r²SCAN's, whose gap is 1.85 eV with the supercell's settings. Unless it is said below, a deep level stays put while those edges move, so its depth changes by that edge's shift.", "The formation energies and levels are from single points in our DFT code with r²SCAN, at the same k-point, on the structures that VASP relaxed: the perfect cell's and the defect's at charges of +3, +2, +1, 0 and −1. The elements' energies are our DFT code's too, as the chemical potentials are. The structures, the spins and the orbitals that decide which states count are VASP's. So are r²SCAN's own gap and band edges above.", "The level (+3/−1) takes more than one electron at once, but a charge between may be stable, so a negative U isn't shown.", "At a charge of −1, it has 4 Ti at 1.98 to 2.04 Å, where N had 4 Ti at 1.98 to 2.05 Å. At a charge of +3, it has 1 N at 1.30 Å and 2 Ti at 2.01 to 2.08 Å, where N had 4 Ti at 1.98 to 2.05 Å (of which 2 Ti are now 2.45 to 2.57 Å away), and lies 0.7 Å off the site, and one N atom has moved 0.7 Å towards the defect's site.", "By these energies the crystal can't form from N₂ and O₂ at 1000 K and 1 bar (−1.03 eV for N and −1.10 eV for O), so, of the growths that its competing phases allow, the one that needs the least of those gases is taken, whether or not it is the best. These energies put the crystal 13 meV per atom above its competing phases of other formulas, which is within the functional's error, so it is taken as level with them, which narrows the chemical potentials' range or fixes them.", "With the Fermi level near enough to the valence-band top its energy is below zero, so it would form until it had pushed the Fermi level back.", "Another form of this crystal is 4 meV per atom lower, so this one may be unstable to a distortion that this supercell can't hold.", "With two or more holes, this defect may have a lower structure than the search found, since the atoms around it can then bond or move in more ways than were tried. So the values that this is likeliest to change aren't given, and the others are for the structures that were found."]}, "run_times": {"this_property": ["Our DFT code, r²SCAN single point, 7 runs: from 15 s (16 atoms, 48 k-points) to 2.7 min (80 atoms, 1 k-point, spin-polarised) on 4 vCPUs (Intel Xeon), summing to 10 min.", "Our DFT code, HSE06 single point with band energies (16 atoms, 81 k-points, bands at 3 k-points): 98 s on 16 vCPUs (AMD EPYC).", "Our DFT code, r²SCAN single point with band energies (16 atoms, 108 k-points, bands at 4 k-points): 11 s on 4 vCPUs (AMD EPYC).", "Our DFT code, r²SCAN DFPT Γ-point phonons, permittivity and Born charges with their ground state (16 atoms, 80 k-points, further k-points of its own for the field's response): 36 s on 16 vCPUs (AMD EPYC).", "pydefect, finite-size charge corrections, 16 runs: 2 to 3 s each on 4 vCPUs, summing to 38 s.", "Its runs, timed or not, include those on the perfect crystal, and any on an element, but not those behind its hull of competing phases."]}}